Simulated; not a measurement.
{"title": "H₂O breaking the Si–Si back bond of (*Si)₂(*SiH)Si(OH), with a second H₂O as the proton's relay, on Si(100)-(2×1), with one OH and one H on each dimer, and every OH on the same side of the row", "sort": "cleavage of a back bond", "process": "chemical etching, by neutral molecules or atoms in a vacuum, with no ions, light or solvent", "equation": "(*Si)₂(*SiH)Si(OH) + H₂O(g) + H₂O(g) → (*Si)(*SiH)Si(OH)₂ + *SiH + H₂O(g)", "notation": "A star marks an atom that is bound to the rest of the solid, a dot a dangling bond, and (g) one molecule or atom in the gas.", "surface": "Si(100)-(2×1), with one OH and one H on each dimer, and every OH on the same side of the row.", "molecules": ["H₂O, water"], "series": [{"series": "A molecule breaks one of a surface atom's bonds (the proton's relay: H₂O; the surface: Si(100)-(2×1), with one OH and one H on each dimer, and every OH on the same side of the row; the site: 1; the bond: to *Si (a back bond); the atom's end groups: (OH); the atom's bonds to the solid: 3)", "what_changes": "the etchant", "here": "H₂O"}, {"series": "A molecule breaks one of a surface atom's bonds (the etchant: H₂O; the surface: Si(100)-(2×1), with one OH and one H on each dimer, and every OH on the same side of the row; the site: 1; the bond: to *Si (a back bond); the atom's end groups: (OH); the atom's bonds to the solid: 3)", "what_changes": "the proton's relay", "here": "H₂O"}, {"series": "A molecule breaks one of a surface atom's bonds (the etchant: H₂O; the proton's relay: H₂O; the surface: Si(100)-(2×1), with one OH and one H on each dimer, and every OH on the same side of the row; the site: 1; the atom's end groups: (OH); the atom's bonds to the solid: 3; the kind of bond: one to the solid)", "what_changes": "the bond", "here": "to *Si (a back bond)"}, {"series": "A molecule breaks one of a surface atom's bonds (the etchant: H₂O; the proton's relay: H₂O; the atom's end groups: (OH); the atom's bonds to the solid: 3; the kind of bond: one to the solid)", "what_changes": "the surface and its site, and where an atom has unlike bonds the one that breaks", "here": "Si(100)-(2×1), with one OH and one H on each dimer, and every OH on the same side of the row; site 1; (*Si)₂(*SiH)Si(OH); bond to *Si (a back bond)"}], "method": {"slab": "The slab was cut from the bulk crystal, with 7 atomic layers and an H-capped back. The lowest 2 layers and their H are held. The best arrangements from annealing with the learned potential PET-MAD-S were at most 0.01 eV lower in DFT. For this record DFT relaxed all but the 32 held atoms of the slab's 84 (Si₅₆H₂₄O₄), in a periodic cell of 10.87 by 10.87 Å at 90° (1.18 nm²) that is 27.5 Å high.", "dft": "Plane-wave PAW DFT in our DFT code, with a cutoff of 540 eV (around which the plane waves fade out), a 2×2 mesh of k-points shifted from Γ by 0.5 and 0.5 of a step, Gaussian smearing of 0.01 eV and a dipole correction. Each gas is one molecule in a box, at the same cutoff. Structures were converged on r²SCAN+rVV10's own forces, to 0.03 eV/Å unless a doubt says otherwise, by our optimiser, in which a learned potential only chooses the next point. Each energy is then a single point with a search for lower electronic states, magnetic ones included. The values in HSE06-D3(BJ), rev-vdW-DF2, RPBE and ωB97M-V are such single points on r²SCAN+rVV10's structures, and not those methods' own minima or saddles. RPBE has no dispersion term, so can put a state that dispersion binds, as it does a large adsorbed molecule, far too high. VASP 6.6.1 repeated r²SCAN+rVV10's single points, with its own PAW datasets and a cutoff of 600 eV.", "search": "Paths were searched with the potential PET-MAD (PET-MAD-S 1.6, learned from r²SCAN without spin), with D3(BJ) added. From 2 choices of reacting atoms it relaxed 179 poses with the bonds half made, tried to climb from 26 of them to saddles, and drove the bonds from 16 other starts, and found 30 paths, repeats included. 8 of the lowest paths were then tried in DFT. The record gives one that runs downhill from the gas if there is one, and otherwise the lowest, preferring those without side reactions. Each saddle has a negative curvature in DFT, and was followed down on both sides. A lower path, or another reaction altogether, may exist. Any barrier between the gas and the path's start wasn't searched for in DFT. Beside those counts, a second search from 39 new starts, with another learned potential, offered DFT two further paths. The path that is given came from it. The lowest product was also sought by a second search, from new starts. Adsorbed forms were then sought again, by 236 relaxations on PET-MAD, this time also keeping those in which a proton passes to a base. DFT relaxed none of the new forms.", "clusters": "A value “on a cluster” is the slab's in ωB97M-V, plus the named method's less ωB97M-V's on H20O3Si9, which is cut from each structure around the reacting atoms, with H on its 13 cut bonds. A gas is its own cluster. Those runs are our DFT code's, all-electron and scalar-relativistic, with the functionals in x2c-TZVPPall with added diffuse functions, and with no counterpoise correction. CCSD(T) is on restricted Hartree–Fock orbitals, with a frozen core and frozen natural orbitals, in x2c-TZVPPall, and MP2 adds the step to x2c-QZVPPall with diffuse functions, without extrapolating. Whatever the cluster leaves out, such as most of a molecule's binding by dispersion, stays the hybrid's. As a test of the cut, the change from r²SCAN+rVV10 to ωB97M-V in the barrier differs by 0.10 eV between cluster and slab, or 6% of that value. The lowest product has a cluster of its own, around its reacting atoms and any other changed bonds, which is cut from the surface before the step too. No test of that cut is given.", "zero_point_terms": "They are harmonic, from the vibrations of 16 atoms at and around the reacting bonds, with all the others held.", "warnings": "The optimiser's points go through the program's interface for dynamics, which can warn of a trajectory's energy whenever the search jumps to an unrelated structure. A real change of electronic state at a given structure shows against its single point, and is then listed as a doubt."}, "known_errors": ["Where 17 saddles from the same search were set against experiments, mostly for small molecules on silicon and metals, r²SCAN+rVV10's energy from the gas was off by 0.38 eV on average (70% of their mean size), and too low in 16. Against seven measured activation energies of eliminations from silanes, halodisilanes and germanes in the gas, r²SCAN+rVV10 with zero-point terms was off by 0.18 eV on average (8%), and missed our mark on the changes between like reactions (0.28 eV off, or about 100% of their mean size). On those molecules ωB97M-V (7%) and CCSD(T) (5%) met our marks. The highest step of one atom's removal didn't predict the measured activation energies of eight whole etches of Si and SiO₂, and missed our mark. Three of those, all by halogens or their atoms, had a stage for which no path to a stable product was found, and the other five were off by 0.8 eV on average (about 80%).", "In a random 44 steps with a whole barrier, a harder search from another seed moved that by a mean 0.04 eV (3%), and lowered no highest saddle by over 0.05 eV, but in two it found only a barrier 0.3 or 0.5 eV (5 or 48%) higher. Of eight with a partial or stray path, it lowered one by 1.05 eV (75% of those barriers' mean). Of 11 with no barrier, it gave a saddle in one. ", "Energies are electronic ones, extrapolated to no smearing, with no zero-point, thermal or entropy terms and no spin–orbit coupling. They hold for this slab and coverage, and the slab's size wasn't varied for this case.", "A lower adsorbed form may still lie nearby. "], "doubts": ["Some of these results are doubtful; see the notes after them."], "reacting_bonds": {"mechanism_searched": "The reacting Si atom gains OH, and the Si atom from which it parts gains H. The proton goes by way of a second H₂O, which takes it and gives up one of its own.", "site_and_mechanism": "by a relay", "bonds_to_form": ["Si49–O85", "O88–H86", "Si41–H89"], "bonds_to_break": ["O85–H86", "O88–H89", "Si49–Si41"]}, "outcome": "One saddle was found on the path.", "values": [{"quantity": "barrier", "definition": "The energy of the saddle less that of the adsorbed complex. The path itself starts 0.62 eV above the latter, and no barrier between those two was calculated.", "eV": {"r²SCAN+rVV10": 1.71, "CCSD(T) on a cluster": 1.93, "HSE06-D3(BJ)": 1.89, "rev-vdW-DF2": 1.7, "RPBE": 2.02, "ωB97M-V": 1.81, "r²SCAN+rVV10 in VASP": 1.72}, "agreement": "The slab's 4 methods with dispersion span 0.19 eV, or 11% of r²SCAN+rVV10's value.", "zero_point_term_to_add_eV": {"r²SCAN+rVV10": -0.13}}, {"quantity": "saddle's energy from the gas", "definition": "The energy of the saddle less that of the reactants apart. It's negative where the saddle lies below the gas's level.", "eV": {"r²SCAN+rVV10": 0.35, "CCSD(T) on a cluster": 0.73, "HSE06-D3(BJ)": 0.59, "rev-vdW-DF2": 0.43, "RPBE": 1.48, "ωB97M-V": 0.6, "r²SCAN+rVV10 in VASP": 0.33}, "agreement": "The slab's 4 methods with dispersion agree on the sign, and span 0.25 eV, or 71% of r²SCAN+rVV10's value. RPBE, without dispersion, has the same sign as r²SCAN+rVV10.", "zero_point_term_to_add_eV": {"r²SCAN+rVV10": 0.08}}, {"quantity": "reverse barrier", "definition": "The energy of the saddle less that of the path's end.", "eV": {"r²SCAN+rVV10": 1.35, "CCSD(T) on a cluster": 1.65, "HSE06-D3(BJ)": 1.36, "rev-vdW-DF2": 1.26, "RPBE": 1.3, "ωB97M-V": 1.64, "r²SCAN+rVV10 in VASP": 1.34}, "agreement": "The slab's 4 methods with dispersion span 0.38 eV, or 28% of r²SCAN+rVV10's value.", "zero_point_term_to_add_eV": {"r²SCAN+rVV10": -0.05}}, {"quantity": "adsorption energy", "definition": "The energy of the adsorbed complex less that of the reactants apart. It's negative where the gas binds, before it reacts. Only places near the reacting sites were searched.", "eV": {"r²SCAN+rVV10": -1.36, "CCSD(T) on a cluster": -1.2, "HSE06-D3(BJ)": -1.29, "rev-vdW-DF2": -1.28, "ωB97M-V": -1.21, "r²SCAN+rVV10 in VASP": -1.39}, "zero_point_term_to_add_eV": {"r²SCAN+rVV10": 0.21}}, {"quantity": "reaction energy", "definition": "The energy of the products apart less that of the reactants apart. It's negative where the step releases energy. The surface after was relaxed from this path's end, and may not be in its lowest form.", "eV": {"r²SCAN+rVV10": -0.45, "CCSD(T) on a cluster": -0.38, "HSE06-D3(BJ)": -0.26, "rev-vdW-DF2": -0.34, "RPBE": 0.19, "ωB97M-V": -0.48, "r²SCAN+rVV10 in VASP": -0.45}, "agreement": "The slab's 4 methods with dispersion agree on the sign, and span 0.22 eV, or 49% of r²SCAN+rVV10's value. RPBE, without dispersion, has the opposite sign to r²SCAN+rVV10.", "zero_point_term_to_add_eV": {"r²SCAN+rVV10": 0.01}}, {"quantity": "reaction energy to the lowest product found", "definition": "The same equation's energy, to the lowest product of a separate search over sites and conformers, which a learned potential proposed and DFT relaxed. No path to that product was calculated. This case's series take this value. Its route or site: by a relay. In it Si41 is bonded to H89, Si37, Si34 and Si50; Si49 is bonded to O85, O73, Si52 and Si48; O85 is bonded to H87 and Si49; H89 is bonded to Si41.", "eV": {"r²SCAN+rVV10": -0.61, "CCSD(T) on a cluster": -0.53, "HSE06-D3(BJ)": -0.4, "rev-vdW-DF2": -0.5, "RPBE": 0.08, "ωB97M-V": -0.63, "r²SCAN+rVV10 in VASP": -0.61}, "agreement": "The slab's 4 methods with dispersion agree on the sign, and span 0.23 eV, or 38% of r²SCAN+rVV10's value. RPBE, without dispersion, has the opposite sign to r²SCAN+rVV10."}, {"quantity": "reaction energy before anything leaves", "definition": "The energy of the path's end less that of the reactants apart.", "eV": {"r²SCAN+rVV10": -1.0, "CCSD(T) on a cluster": -0.92, "HSE06-D3(BJ)": -0.76, "rev-vdW-DF2": -0.83, "RPBE": 0.18, "ωB97M-V": -1.04, "r²SCAN+rVV10 in VASP": -1.01}, "agreement": "The slab's 4 methods with dispersion agree on the sign, and span 0.28 eV, or 28% of r²SCAN+rVV10's value. RPBE, without dispersion, has the opposite sign to r²SCAN+rVV10.", "zero_point_term_to_add_eV": {"r²SCAN+rVV10": 0.12}}, {"quantity": "desorption energy of what leaves", "definition": "The energy of the products apart less that of the path's end. It includes the surface's relaxation afterwards, and no barrier to it was searched for. In r²SCAN+rVV10 its surface after the step lies 0.16 eV above the lowest product found, so a better way to the gas may need up to that much less.", "eV": {"r²SCAN+rVV10": 0.55, "HSE06-D3(BJ)": 0.51, "rev-vdW-DF2": 0.5, "RPBE": 0.02, "ωB97M-V": 0.57, "r²SCAN+rVV10 in VASP": 0.56}, "zero_point_term_to_add_eV": {"r²SCAN+rVV10": -0.12}}], "rate_constants": {"about": "log₁₀ of rates in s⁻¹ over one saddle at one site, by harmonic transition-state theory. Each takes its method's energies, and r²SCAN+rVV10's quantum vibrations of the atoms that the zero-point terms cover, with those under 50 cm⁻¹ raised to that. The spread is that of the methods with dispersion. It isn't the whole error, since tunnelling, other paths, anharmonic motion and the other atoms' entropy are left out. None is given where a barrier is too low for the theory, or from a molecule that the method binds by under 3kT. They haven't been checked against measurements, and aren't rates of growth or etching.", "tables": [{"of": "From the adsorbed complex over the saddle. The molecule can desorb instead, so this doesn't rank gases by how readily they react.", "rates": [{"celsius": 25, "log10_per_second": {"r²SCAN+rVV10": -14.9, "CCSD(T) on a cluster": -18.5, "HSE06-D3(BJ)": -17.8, "rev-vdW-DF2": -14.7, "RPBE": -20.0, "ωB97M-V": -16.4}, "spread_in_decades": 3.8}, {"celsius": 250, "log10_per_second": {"r²SCAN+rVV10": -3.5, "CCSD(T) on a cluster": -5.5, "HSE06-D3(BJ)": -5.2, "rev-vdW-DF2": -3.4, "RPBE": -6.4, "ωB97M-V": -4.4}, "spread_in_decades": 2.1}, {"celsius": 600, "log10_per_second": {"r²SCAN+rVV10": 2.6, "CCSD(T) on a cluster": 1.4, "HSE06-D3(BJ)": 1.6, "rev-vdW-DF2": 2.6, "RPBE": 0.8, "ωB97M-V": 2.1}, "spread_in_decades": 1.2}]}, {"of": "Backwards from the path's end over the saddle. The molecule can desorb instead, so this doesn't rank gases by how readily they react.", "rates": [{"celsius": 25, "log10_per_second": {"r²SCAN+rVV10": -9.8, "CCSD(T) on a cluster": -14.9, "HSE06-D3(BJ)": -9.9, "rev-vdW-DF2": -8.2, "RPBE": null, "ωB97M-V": -14.7}, "spread_in_decades": 6.7}, {"celsius": 250, "log10_per_second": {"r²SCAN+rVV10": -0.4, "CCSD(T) on a cluster": -3.3, "HSE06-D3(BJ)": -0.5, "rev-vdW-DF2": 0.5, "RPBE": null, "ωB97M-V": -3.2}, "spread_in_decades": 3.8}, {"celsius": 600, "log10_per_second": {"r²SCAN+rVV10": 4.6, "CCSD(T) on a cluster": 2.8, "HSE06-D3(BJ)": 4.5, "rev-vdW-DF2": 5.1, "RPBE": null, "ωB97M-V": 2.9}, "spread_in_decades": 2.3}]}]}, "notes": ["HSE06-D3(BJ)'s values are less sure, since the program warned of the saddle (dispersion reference change)."], "states": {"about": "All of these are r²SCAN+rVV10's, unless a key names another method. An atom's number is its place in the cell, and a bonded neighbour is any atom within about 1.3 times the sum of the covalent radii, which at a saddle can be a mere contact. Energies count from the surface before the step, with any arriving gas far away. An imaginary wavenumber is from DFT's curvature along a direction that the optimiser's model gave, so its size is a lower limit. Stiff vibrations are the harmonic ones above 1300 cm⁻¹, of the atoms around the reacting bonds alone. Bader's charges are left out where their basins were doubtful, and on a slab with covalent bonds between like atoms, where their signs can mislead. Löwdin's are on another scale, and are too positive by the electrons that their orbitals miss, as their mean shows. A slab's gap and edges are those of the whole thin slab at its k-points, surface states and underside included, so they aren't the material's own. Those points omit Γ, so they can overstate even the slab's gap, and serve only to compare states. Where a molecule has no bound empty level, its LUMO is a state of its box. The dipole is the whole cell's, and is positive where its positive end is on top.", "in_order": [{"state": "the surface before the step", "is": "a minimum", "lengths_Å": {"Si49–Si41": 2.36}, "stiff_vibrations_per_cm": [2147, 3815], "bonded_neighbours_Å": {"Si41": "Si37 2.35, Si50 2.35, Si49 2.36, Si34 2.38", "Si49": "O73 1.67, Si48 2.35, Si41 2.36, Si52 2.42"}, "loewdin_charges_e": {"Si41": -0.06, "Si49": 0.62, "mean of all atoms": 0.04}, "gap_eV": {"r²SCAN+rVV10": 1.54, "HSE06-D3(BJ)": 1.99}, "band_edges_from_the_vacuum_eV": {"r²SCAN+rVV10": {"highest_filled": -4.92, "lowest_empty": -3.38}, "HSE06-D3(BJ)": {"highest_filled": -5.22, "lowest_empty": -3.23}}, "dipole_e_Å": 0.22}, {"state": "the first arriving gas", "is": "a molecule of H₂O", "lengths_Å": {"O85–H86": 0.96}, "stiff_vibrations_per_cm": [1642, 3811, 3913], "bonded_neighbours_Å": {"O85": "H86 0.96, H87 0.96", "H86": "O85 0.96"}, "loewdin_charges_e": {"O85": -0.73, "H86": 0.43, "mean of all atoms": 0.04}, "homo_lumo_gap_eV": {"r²SCAN+rVV10": 7.22, "HSE06-D3(BJ)": 7.97}}, {"state": "the second arriving gas", "is": "a molecule of H₂O", "lengths_Å": {"O88–H89": 0.96}, "stiff_vibrations_per_cm": [1642, 3811, 3913], "bonded_neighbours_Å": {"O88": "H89 0.96, H90 0.96", "H89": "O88 0.96"}, "loewdin_charges_e": {"O88": -0.73, "H89": 0.43, "mean of all atoms": 0.04}, "homo_lumo_gap_eV": {"r²SCAN+rVV10": 7.22, "HSE06-D3(BJ)": 7.97}}, {"state": "the adsorbed complex", "is": "a minimum off the path, the lowest that was found with the gas whole, which may lie at another site", "energy_eV": -1.36, "lengths_Å": {"O88–H86": 4.35, "O85–H86": 0.96, "O88–H89": 0.96, "O85–H74": 1.63, "O88–H84": 1.65}, "stiff_vibrations_per_cm": [1628, 1640, 2160, 3094, 3432, 3502, 3819, 3827], "bonded_neighbours_Å": {"H74": "O73 1.00", "H84": "O83 0.99", "O85": "H86 0.96, H87 0.98", "H86": "O85 0.96", "O88": "H89 0.96, H90 0.98", "H89": "O88 0.96"}, "loewdin_charges_e": {"H74": 0.4, "H84": 0.4, "O85": -0.68, "H86": 0.42, "O88": -0.69, "H89": 0.41, "mean of all atoms": 0.04}, "gap_eV": {"r²SCAN+rVV10": 1.53, "HSE06-D3(BJ)": 1.98}, "dipole_e_Å": -0.18}, {"state": "the path's start", "is": "a minimum", "energy_eV": -0.75, "lengths_Å": {"Si49–O85": 2.6, "O88–H86": 1.68, "Si41–H89": 4.15, "O85–H86": 0.99, "O88–H89": 0.96, "Si49–Si41": 2.38}}, {"state": "the saddle", "is": "a saddle", "energy_eV": 0.35, "lengths_Å": {"Si49–O85": 1.69, "O88–H86": 1.0, "Si41–H89": 1.8, "O85–H86": 1.58, "O88–H89": 1.22, "Si49–Si41": 3.45}, "angles_deg": {"H86–O85–Si49": 133, "Si41–Si49–O85": 80, "O85–H86–O88": 152, "H89–O88–H86": 90, "O88–H89–Si41": 158, "Si49–Si41–H89": 64}, "imaginary_wavenumber_per_cm": 870, "stiff_vibrations_per_cm": [1327, 1506, 1644, 2125, 3097, 3166, 3756, 3786], "bonded_neighbours_Å": {"Si41": "H89 1.80, Si37 2.34, Si50 2.35, Si34 2.35", "Si49": "O85 1.69, O73 1.70, Si52 2.39, Si48 2.41", "O85": "H87 0.96, Si49 1.69", "H86": "O88 1.00", "O88": "H90 1.00, H86 1.00, H89 1.22", "H89": "O88 1.22, Si41 1.80"}, "loewdin_charges_e": {"Si41": -0.26, "Si49": 1.0, "O85": -0.73, "H86": 0.41, "O88": -0.56, "H89": 0.22, "mean of all atoms": 0.04}, "gap_eV": {"r²SCAN+rVV10": 1.37, "HSE06-D3(BJ)": 1.79}, "dipole_e_Å": 0.5}, {"state": "the path's end", "is": "a minimum", "energy_eV": -1.0, "lengths_Å": {"Si49–O85": 1.66, "O88–H86": 0.97, "Si41–H89": 1.49, "O85–H86": 1.85, "O88–H89": 3.04, "Si49–Si41": 3.62}, "stiff_vibrations_per_cm": [1675, 2128, 2149, 3633, 3705, 3763, 3813], "bonded_neighbours_Å": {"Si41": "H89 1.49, Si34 2.34, Si37 2.34, Si50 2.35", "Si49": "O85 1.66, O73 1.69, Si52 2.40, Si48 2.42", "O85": "H87 0.96, Si49 1.66", "H86": "O88 0.97", "O88": "H90 0.97, H86 0.97", "H89": "Si41 1.49"}, "loewdin_charges_e": {"Si41": 0.15, "Si49": 1.06, "O85": -0.74, "H86": 0.4, "O88": -0.73, "H89": -0.1, "mean of all atoms": 0.04}, "gap_eV": {"r²SCAN+rVV10": 1.65, "HSE06-D3(BJ)": 2.09}, "dipole_e_Å": 0.27}, {"state": "the surface after the step", "is": "a minimum", "lengths_Å": {"Si49–O85": 1.65, "Si41–H89": 1.49, "Si49–Si41": 3.57}, "stiff_vibrations_per_cm": [2125, 2160, 3792, 3834], "bonded_neighbours_Å": {"Si41": "H89 1.49, Si37 2.34, Si34 2.34, Si50 2.35", "Si49": "O85 1.65, O73 1.69, Si52 2.41, Si48 2.42", "O85": "H87 0.96, Si49 1.65", "H89": "Si41 1.49"}, "loewdin_charges_e": {"Si41": 0.14, "Si49": 1.08, "O85": -0.75, "H89": -0.09, "mean of all atoms": 0.04}, "gap_eV": {"r²SCAN+rVV10": 1.65, "HSE06-D3(BJ)": 2.1}, "band_edges_from_the_vacuum_eV": {"r²SCAN+rVV10": {"highest_filled": -4.91, "lowest_empty": -3.26}, "HSE06-D3(BJ)": {"highest_filled": -5.21, "lowest_empty": -3.12}}, "dipole_e_Å": 0.23}, {"state": "the leaving gas", "is": "a molecule of H₂O", "lengths_Å": {"O88–H86": 0.96}, "stiff_vibrations_per_cm": [1642, 3812, 3914], "bonded_neighbours_Å": {"H86": "O88 0.96", "O88": "H86 0.96, H90 0.96"}, "loewdin_charges_e": {"H86": 0.43, "O88": -0.73, "mean of all atoms": 0.04}, "homo_lumo_gap_eV": {"r²SCAN+rVV10": 7.22, "HSE06-D3(BJ)": 7.97}}]}, "structures": {"about": "Positions in Å of the reacting groups and the atoms that hold them, with the vacuum along +z. The minima and saddles are r²SCAN+rVV10's. The slab is periodic in its plane, so two bonded atoms may be printed a cell apart.", "the path's start": "Si34 2.72 8.13 12.52; Si37 5.43 5.44 12.27; Si41 4.14 6.70 13.81; Si48 1.46 4.00 13.70; Si49 3.22 4.86 15.01; Si50 5.98 7.67 14.92; Si52 4.97 3.19 14.89; O73 2.92 4.87 16.67; O85 1.37 6.61 15.55; H86 1.93 7.23 16.08; H87 0.90 6.10 16.22; O88 2.86 8.31 16.96; H89 2.66 9.23 16.75; H90 3.83 8.25 16.88", "the saddle": "Si34 2.78 8.16 12.41; Si37 5.37 5.41 12.30; Si41 4.08 6.73 13.75; Si48 1.45 3.95 13.90; Si49 3.06 4.07 15.70; Si50 5.93 7.70 14.81; Si52 5.09 3.02 15.02; O73 2.55 2.92 16.85; O85 3.01 5.31 16.84; H86 2.78 6.87 16.74; H87 2.93 4.90 17.71; O88 2.82 7.74 16.24; H89 3.12 7.14 15.22; H90 3.72 8.11 16.45", "the path's end": "Si34 2.72 8.20 12.42; Si37 5.43 5.44 12.24; Si41 4.19 6.84 13.65; Si48 1.41 3.93 13.89; Si49 3.00 4.12 15.70; Si50 5.96 7.68 14.94; Si52 5.04 3.05 15.02; O73 2.50 3.07 16.93; O85 2.99 5.52 16.60; H86 2.67 7.31 16.28; H87 2.98 5.32 17.55; O88 2.71 8.26 16.13; H89 3.29 5.88 14.34; H90 3.61 8.48 16.41"}, "notes_on_the_results": {"doubts": ["The path's start lies 0.62 eV above the adsorbed complex. No path up to it was converged, so a higher saddle may lie there."]}, "run_times": ["search for the step's paths with the learned potential PET-MAD and D3(BJ) (90 atoms): 3,477 s on 16 vCPUs (AMD EPYC).", "starts for a second search with the learned potential PET-MAD and D3(BJ) (90 atoms): 287 s on 8 vCPUs (AMD EPYC).", "searches for saddles and their ends with a learned potential, and not DFT (90 atoms): 70 s on one shared H100.", "single points on a second search's paths with the learned potential PET-MAD and D3(BJ) (90 atoms): 181 s on 4 vCPUs (AMD EPYC).", "r²SCAN+rVV10 relaxation in our DFT code, with the learned potential PET-MAD choosing the steps, 13 runs (84 to 90 atoms): 32 to 106 s each on 16 vCPUs (AMD EPYC, Intel Xeon, Intel Xeon 6975P-C).", "r²SCAN+rVV10 single point in our DFT code, with a search for lower electronic states, 16 runs (84 to 90 atoms): 58 to 247 s each on 16 vCPUs (AMD EPYC, Intel Xeon).", "r²SCAN+rVV10 relaxation of a molecule in our DFT code, with the learned potential PET-MAD choosing the steps, 2 runs (3 atoms): 9 to 23 s each on 8 vCPUs (AMD EPYC, Intel Xeon).", "r²SCAN+rVV10 single point of a molecule in our DFT code, with a search for lower electronic states, 2 runs (3 atoms): 13 to 24 s each on 8 vCPUs (AMD EPYC).", "r²SCAN+rVV10 search for saddles and their ends in our DFT code, with the learned potential PET-MAD choosing the steps (90 atoms): 1,254 s on 16 vCPUs (Intel Xeon).", "search for the lowest product with the learned potential PET-MAD and D3(BJ), 2 runs (87 to 90 atoms): 190 to 369 s each on 16 vCPUs (Intel Xeon).", "first guesses at the step's saddles with the learned potential PET-MAD and D3(BJ) (87 atoms): 320 s on 16 vCPUs (AMD EPYC).", "relaxations with a learned potential, and not DFT (87 atoms): 18 s on one shared H100.", "checks of the proposed structures with the learned potential PET-MAD and D3(BJ) (87 atoms): 15 s on 8 vCPUs (AMD EPYC).", "rev-vdW-DF2 single point in our DFT code, with a search for lower electronic states, 2 runs (84 to 87 atoms): 36 to 97 s each on 16 vCPUs (AMD EPYC, Intel Xeon).", "RPBE single point in our DFT code, with a search for lower electronic states, 2 runs (84 to 87 atoms): 67 to 83 s each on 16 vCPUs (Intel Xeon).", "HSE06-D3(BJ) single point in our DFT code, with a search for lower electronic states, 2 runs (84 to 87 atoms): 19 to 20 s each on one H200.", "ωB97M-V single point in our DFT code, with a search for lower electronic states, 2 runs (84 to 87 atoms): 35 to 40 s each on one H200.", "rev-vdW-DF2 single point of a molecule in our DFT code, with a search for lower electronic states, 2 runs (3 atoms): 9 to 15 s each on 8 vCPUs (AMD EPYC, Intel Xeon).", "RPBE single point of a molecule in our DFT code, with a search for lower electronic states, 2 runs (3 atoms): 6 to 12 s each on 8 vCPUs (AMD EPYC).", "HSE06-D3(BJ) single point of a molecule in our DFT code, with a search for lower electronic states, 2 runs (3 atoms): 11 to 13 s each on 8 vCPUs (AMD EPYC, Intel Xeon).", "ωB97M-V single point of a molecule in our DFT code, with a search for lower electronic states, 2 runs (3 atoms): 30 to 47 s each on 8 vCPUs (AMD EPYC, Intel Xeon).", "rev-vdW-DF2 single points on 4 structures in our DFT code, with a search for lower electronic states (90 atoms): 149 s on 16 vCPUs (AMD EPYC).", "RPBE single points on 4 structures in our DFT code, with a search for lower electronic states (90 atoms): 182 s on 16 vCPUs (AMD EPYC).", "HSE06-D3(BJ) single points on 4 structures in our DFT code, with a search for lower electronic states (90 atoms): 74 s on one H200.", "ωB97M-V single points on 4 structures in our DFT code, with a search for lower electronic states (90 atoms): 136 s on one H200.", "r²SCAN+rVV10 force constants by finite differences in our DFT code, 5 runs (84 to 90 atoms): 457 to 1,497 s each on 16 vCPUs (AMD EPYC, Intel Xeon).", "r²SCAN+rVV10 force constants by finite differences in our DFT code, 2 runs (3 atoms): 32 to 56 s each on 8 vCPUs (AMD EPYC, Intel Xeon).", "search for adsorbed complexes with the learned potential PET-MAD and D3(BJ), 2 runs (90 atoms): 530 to 612 s each on 16 vCPUs (Intel Xeon).", "single points of a molecule or a capped cluster in HSE06-D3(BJ), ωB97M-V, r²SCAN+rVV10, in a triple-zeta basis, in our DFT code, 8 runs (3 to 32 atoms): 2 to 45 s each on 8 vCPUs (AMD EPYC).", "CCSD(T) of a molecule or a capped cluster in a triple-zeta basis, with MP2 in a quadruple-zeta one, in our DFT code, 6 runs (26 to 32 atoms): 135 to 535 s each on 32 vCPUs (AMD EPYC, Intel Xeon).", "CCSD(T) of a molecule or a capped cluster in a triple-zeta basis, with MP2 in a quadruple-zeta one, in our DFT code, 2 runs (3 atoms): 3 to 6 s each on 8 vCPUs (AMD EPYC)."]}